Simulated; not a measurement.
{"formula": "Cs3Sc2PuTe6", "space_group": "C2/m", "property": "orbital make-up of the electronic states", "method": {"name": "r²SCAN+rVV10, with Löwdin's projections of the states", "program": "our DFT code", "known_error": "In our tests on 61 crystals, our DFT code and VASP agreed within 0.05 eV on a centre and 1 point on a share nine times in ten, but another choice of orbitals often changes a share by 10 to 60% of itself, and typically moves a centre by 0.1 eV, or by 0.3 for an early metal's d and 0.7 for a metal's p."}, "notes": ["Our DFT code projects the states on free atoms' orbitals, made orthogonal by Löwdin's method, and our own script averages over energy, so counts and shares are approximate.", "A shell's centre is the mean energy of the middle 80% of its filled states, over all its element's atoms, and its marks are the means around their 10% and 90% points. Its count includes its share of the bonds, so a formally empty shell has one too.", "Energies are from the valence-band top, and states are counted down to −12 eV, or −17 for Cs 5p, Sc 3d, Pu 6d, Te 5s and Te 5p. A shell may have gaps between its marks, so its centre is a mean and needn't be a level. Weight in a distant band can pull a mark far out, and the centre too.", "In reality the 5f states of Pu are much changed by spin–orbit coupling and by correlation, which are left out, so their figures are only a rough guide.", "The shares of the highest filled and the lowest empty state are means over any states that are degenerate with them. Those within 0.3 eV can differ, since a flatter band nearby can outweigh that state.", "The rest of the states lies in shells that aren't named, such as most elements' outer s, or in no orbital, as between the atoms. Most metals' empty p shells aren't projected on, so their neighbours' counts and shares take in part of that weight.", "The empty d shell of Cs isn't projected on, so the other atoms' shares take in part of that weight.", "The d shells of Sc and Pu are wide enough to take in part of the neighbours' states, so their weight in the filled states can be too high.", "These states are calculated without spin–orbit coupling, which would split Cs 5p and Te 5p.", "The remaining notes are on the crystal's structure and ground state.", "A partly filled 5f shell has several states in r²SCAN, and a calculation can end in one that is up to 0.1 eV per atom above the lowest, with another gap and another ranking of the magnetic orders.", "With moments on an open 5f shell, the gap in r²SCAN+rVV10 was typically one to two thirds of HSE06's in our tests, both without spin–orbit coupling, which may narrow them.", "r²SCAN+rVV10 can choose the wrong magnetic order, or give one to a crystal that really has none."], "caution": "The crystal's structure or ground state is in some doubt; see the notes after the results.", "structure": {"cell": {"a": 7.655, "b": 13.283, "c": 9.158, "beta": 106.22}, "sites": [["Cs", "2a", 0, 0, 0], ["Cs", "4g", 0, 0.339, 0], ["Sc", "4h", 0, 0.1673, 0.5], ["Pu", "2d", 0, 0.5, 0.5], ["Te", "4i", 0.2113, 0, 0.6834], ["Te", "8j", 0.237, 0.325, 0.6861]], "relaxed_in": "r²SCAN+rVV10", "starting_structure": "a calculated one from the Alexandria database"}, "values": {"filled_shells": {"Cs 5p": {"electrons_per_atom": 6.0, "centre_eV": -9.17, "lower_mark_eV": -9.7, "upper_mark_eV": -8.9}, "Sc 3d": {"electrons_per_atom": 1.6, "centre_eV": -2.03, "lower_mark_eV": null, "upper_mark_eV": -1.2}, "Pu 6d": {"electrons_per_atom": 2.1, "centre_eV": null, "lower_mark_eV": null, "upper_mark_eV": -1.4}, "Pu 5f": {"electrons_per_atom": 5.4, "centre_eV": -0.67, "lower_mark_eV": -1.6, "upper_mark_eV": -0.1}, "Te 5s": {"electrons_per_atom": 1.7, "centre_eV": -10.51, "lower_mark_eV": -11.0, "upper_mark_eV": -9.2}, "Te 5p": {"electrons_per_atom": 4.8, "centre_eV": -1.99, "lower_mark_eV": -3.2, "upper_mark_eV": -0.9}}, "shares_within_0.3_eV_of_the_valence_band_top_percent": {"Pu 5f": 81, "Te 5p": 16, "Sc 3d": 2, "the rest": 1}, "shares_within_0.3_eV_of_the_conduction_band_bottom_percent": {"Pu 5f": 83, "Te 5p": 8, "Sc 3d": 5, "the rest": 3}, "shares_of_the_highest_filled_state_percent": {"Te 5p": 70, "Pu 5f": 26, "Sc 3d": 3, "the rest": 2}, "shares_of_the_lowest_empty_state_percent": {"Pu 5f": 88, "Sc 3d": 7, "Te 5p": 3, "the rest": 2}}, "ground_state": {"method": "r²SCAN+rVV10", "program": "our DFT code", "energy_above_hull_meV_per_atom": 9, "magnetic_order": "antiferromagnetic"}, "notes_on_the_results": {"notes": ["Part of Pu 6d lies far down, among the s bands, which pull its lower mark down to −10.6 eV, and can pull its centre too, which comes out at −3.71 eV, so neither is given as a value.", "Part of Sc 3d lies far down, among the s bands, which pull its lower mark down to −6.2 eV, so that isn't given as a value.", "The highest energy at which Cs 5p holds most of the states is −8.72 eV, and the next band begins 4.90 eV above that.", "The remaining notes are on the crystal's structure and ground state.", "The ground state's moments on plutonium are the spins alone, without the orbital moments that spin–orbit coupling brings. The real moments on plutonium, and their order, may be quite different, or they may vanish.", "In its magnetic order, a distortion strains the crystal by up to 0.2%, which is averaged out in the structure that is given.", "The ground state's band edges weren't searched for again with spin–orbit coupling, so its gap with that may be too wide."]}, "run_times": {"this_property": ["Our DFT code, r²SCAN+rVV10 single point with density of states (24 atoms, 48 k-points, 280-point k-mesh for the density of states, spin-polarised): 28 min on 16 vCPUs (Intel Xeon)."]}}